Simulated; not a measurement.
{"material": "amorphous SiO₂/largely crystalline HfO₂ with an oxide layer of 75% Ba and 25% Yb", "family": "dipole layers between amorphous silica and largely crystalline hafnia", "design": {"dopant": "Yb", "codopant": "Ba", "share": 75}, "added_cations_1e14_per_cm2": {"Ba": 5.44, "Yb": 1.81}, "method": "Learned potentials made this structure. NEP89 quenched the two films, and PET-MAD relaxed them, and then, with every mass set to 25 u, melted the middle of the stack at 5000 K, held it at 3200 K for 4.5 ps, cooled it to 1400 K in 9 ps and then to 100 K, and relaxed it. r²SCAN in VASP at 420 eV (PAW, Γ point, dipole correction) then relaxed it for up to 12 steps, towards 0.12 eV/Å. Atoms tagged 0 stayed where the potentials put them, and those tagged 2 moved as one body. A threshold shift is the vacuum step of a blank, which is the same stack with a layer of HfO₂, less this stack's. The learned potential is poor for open 4f shells, so it melted Lu in place of Yb, and only the DFT relaxation tells the two apart. There Yb is trivalent, with its 4f electrons held in the core, so their levels are left out of the gap. Our DFT code has no PAW file of Eu, Gd or Yb with 4f in the core, so VASP calculated these cells. The undoped ones are our DFT code's.", "check_against_measurements": "This method missed its check: for six elements, differences between mean shifts were 0.32 V off, where 0.25 was allowed and predicting no change gives 0.44. That supports a large change's direction, and not its size. The other quantities are unchecked. No measured shift was compared for Ba. No measured shift was compared for Yb.", "limits": "There is no silicon channel, gate metal or fixed charge, and the layer was put at the interface by hand. The potentials have no explicit long-range electrostatics. PET-MAD's energies favour large dipoles more than r²SCAN's do, so it probably exaggerates differences between layers. The slab's free faces can set its gap. The melt's height is fixed by an assumed volume for each oxide, which the added thickness mostly repeats.", "note": "This is one small glass. Its step scatters from glass to glass by 0.6 to 1.2 V, depending on the layer, so only the mean of many is a prediction. A state's shares are of its weight inside VASP's PAW spheres, and another division would give other shares.", "zero_of_the_shifts": "The blank only adds HfO₂ to HfO₂, which should shift nothing, yet its vacuum step lies 0.26 ± 0.05 V from that of the stack with no layer, for an unknown cause. So the zero of these shifts is unsure by about that much, and those from the blank were mostly more negative than the measured ones.", "threshold_shift_of_all_cells_V": {"mean": -1.179, "standard_error": 0.086, "cells": 127, "mean_from_the_stack_with_no_layer": -0.911}, "r2SCAN": {"vacuum_step_hafnia_less_silica_eV": -0.101, "slab_gap_eV": 3.459, "highest_filled_state_shares": {"O": 0.92, "Si": 0.0, "Hf": 0.08, "Ba": 0.0, "Yb": 0.0}, "lowest_empty_state_shares": {"O": 0.57, "Si": 0.37, "Hf": 0.01, "Ba": 0.04, "Yb": 0.01}, "threshold_shift_V": -0.647, "largest_force_left_eV_per_angstrom": 0.462, "dopants": {"Ba": {"effective_coordination_number": 4.12, "oxygen_bond_angstrom": 2.631, "share_of_its_oxygens_on_Si": 0.57, "share_of_its_oxygens_on_Hf": 0.57}, "Yb": {"effective_coordination_number": 5.28, "oxygen_bond_angstrom": 2.186, "share_of_its_oxygens_on_Si": 0.18, "share_of_its_oxygens_on_Hf": 0.73}}, "Si_O_Si_bridges": 41, "oxygens_on_one_Si": 14, "O_O_bonds": 0}, "structure_from_the_learned_potentials": {"cell_angstrom": [10.5, 10.5, 29.0], "elements": "O Si Si O Si Si O O O O O O O O Si Si O Si O O Si O Si O O O O O O O O O Si Si Si Si O Si O O O O O O O O O Si Si Si O O Si O Si Si Si O O Si O Si O O O O O O O O Si O O O O Hf O Hf Hf O O Hf O O Hf O O O O O O O O O Hf O O O O Hf Hf O Hf Hf Hf O O Hf O Hf O O Hf Hf Hf O Hf O Hf Hf O Hf O O O O O O O O O O O O Hf O O Hf O O Hf Hf O O O O O Ba O O O O Ba Yb Ba O O Ba Ba Ba Yb", "tags": "00111101010010011110101010000111100000111001111110000100010111100000100121211221211121122222111212121221122221222221121211111112212111122221121211111111111111111", "positions_angstrom": [[3.792, 8.636, 7.457], [7.759, 6.128, 5.724], [9.632, 0.393, 10.442], [5.923, 9.658, 12.061], [0.122, 8.66, 8.77], [1.851, 9.756, 10.897], [2.529, 9.743, 5.528], [2.398, 9.351, 12.32], [0.84, 8.974, 7.331], [9.705, 7.293, 8.889], [9.82, 1.981, 7.859], [0.315, 0.647, 5.839], [1.275, 8.58, 9.918], [5.934, 2.507, 5.433], [5.158, 8.145, 8.198], [6.88, 0.394, 11.581], [9.334, 2.015, 10.294], [3.127, 1.275, 8.877], [5.28, 5.295, 14.895], [5.305, 6.587, 7.816], [7.77, 2.368, 19.37], [7.894, 6.068, 7.335], [3.292, 3.867, 10.564], [7.062, 10.428, 5.387], [7.164, 3.014, 9.166], [6.581, 5.103, 5.275], [7.075, 1.338, 7.585], [5.059, 8.904, 5.15], [7.426, 7.683, 5.315], [5.349, 8.371, 9.786], [4.64, 7.186, 12.071], [6.211, 0.93, 10.217], [8.827, 2.894, 8.998], [0.003, 4.905, 5.862], [1.467, 10.311, 6.612], [2.9, 5.617, 5.657], [6.392, 8.9, 7.455], [5.436, 4.038, 5.741], [0.882, 2.25, 13.831], [4.341, 3.193, 11.584], [8.378, 10.301, 11.294], [0.161, 3.307, 5.709], [8.515, 2.015, 5.536], [4.137, 4.971, 9.633], [2.98, 0.17, 10.09], [0.566, 0.284, 11.163], [2.064, 4.544, 11.316], [7.742, 1.057, 14.319], [6.13, 1.727, 8.809], [7.073, 1.446, 5.967], [10.377, 5.223, 7.461], [4.625, 1.343, 8.165], [3.629, 8.592, 5.821], [9.065, 4.544, 9.355], [6.535, 8.962, 5.816], [9.963, 1.967, 6.239], [4.356, 5.309, 8.08], [9.173, 1.937, 18.689], [9.2, 5.596, 5.141], [10.407, 2.778, 15.012], [2.752, 2.719, 9.484], [5.713, 8.117, 11.374], [9.687, 9.96, 9.112], [1.372, 5.433, 5.189], [4.016, 4.548, 5.07], [2.956, 5.472, 7.282], [5.168, 4.098, 7.356], [2.117, 0.875, 7.686], [7.062, 1.463, 12.798], [3.246, 7.139, 5.249], [9.157, 5.873, 8.314], [5.767, 9.699, 18.071], [4.26, 7.462, 23.93], [0.926, 1.157, 19.359], [0.763, 10.276, 23.886], [2.528, 0.07, 19.864], [4.276, 9.253, 20.286], [0.762, 3.656, 22.396], [4.263, 8.908, 22.408], [0.666, 3.867, 20.26], [6.014, 5.071, 21.914], [2.595, 5.195, 19.765], [7.819, 6.366, 19.992], [5.776, 4.851, 17.802], [4.262, 3.656, 22.398], [7.732, 1.15, 20.46], [2.334, 3.878, 18.208], [6.014, 10.321, 21.924], [0.762, 5.022, 23.87], [7.76, 10.276, 23.885], [7.764, 5.023, 23.871], [2.512, 5.07, 21.915], [7.763, 3.823, 20.109], [6.254, 8.145, 14.695], [0.908, 7.882, 18.532], [7.76, 2.218, 23.926], [0.858, 6.422, 20.067], [7.76, 7.463, 23.929], [6.017, 7.197, 18.562], [6.011, 6.318, 23.501], [7.921, 7.925, 18.619], [4.26, 2.216, 23.929], [0.762, 8.91, 22.411], [0.562, 2.953, 18.328], [5.864, 0.256, 19.77], [2.513, 2.542, 22.113], [9.512, 7.795, 22.119], [7.762, 8.909, 22.409], [9.511, 10.322, 21.929], [5.904, 5.421, 19.768], [6.011, 7.795, 22.118], [2.511, 10.322, 21.926], [9.511, 6.317, 23.501], [9.51, 1.075, 23.51], [2.512, 6.318, 23.501], [8.489, 10.101, 14.148], [9.63, 5.38, 19.795], [0.762, 2.218, 23.925], [9.552, 0.096, 19.797], [6.011, 1.071, 23.507], [9.503, 9.437, 18.198], [7.845, 8.257, 13.587], [3.506, 10.235, 15.135], [2.482, 9.363, 18.248], [0.467, 2.171, 16.426], [4.444, 7.736, 16.563], [4.09, 1.202, 19.488], [9.511, 2.543, 22.115], [4.266, 10.274, 23.882], [7.789, 7.004, 16.659], [4.263, 5.022, 23.871], [4.224, 6.519, 20.09], [0.719, 7.676, 16.461], [0.721, 9.221, 20.266], [4.152, 7.996, 18.619], [9.513, 5.07, 21.913], [6.01, 2.543, 22.114], [7.761, 3.657, 22.396], [2.512, 7.796, 22.118], [4.327, 4.028, 20.248], [5.906, 6.354, 16.403], [2.512, 1.073, 23.508], [7.775, 9.202, 20.205], [0.762, 7.462, 23.93], [6.454, 1.96, 18.557], [6.485, 0.974, 15.305], [8.867, 2.176, 14.681], [3.245, 7.586, 14.101], [10.277, 4.391, 14.971], [2.569, 6.726, 18.31], [9.126, 6.964, 14.136], [9.631, 6.907, 18.392], [0.885, 10.124, 15.785], [9.732, 6.178, 16.135], [10.444, 4.277, 12.233], [7.186, 7.483, 11.774], [9.832, 4.48, 17.972], [4.487, 2.802, 17.279], [3.217, 1.272, 13.07], [5.935, 4.913, 12.559], [5.369, 9.734, 15.915]]}, "structure_after_r2SCAN": {"cell_angstrom": [10.5, 10.5, 29.0], "elements": "O Si Si O Si Si O O O O O O O O Si Si O Si O O Si O Si O O O O O O O O O Si Si Si Si O Si O O O O O O O O O Si Si Si O O Si O Si Si Si O O Si O Si O O O O O O O O Si O O O O Hf O Hf Hf O O Hf O O Hf O O O O O O O O O Hf O O O O Hf Hf O Hf Hf Hf O O Hf O Hf O O Hf Hf Hf O Hf O Hf Hf O Hf O O O O O O O O O O O O Hf O O Hf O O Hf Hf O O O O O Ba O O O O Ba Yb Ba O O Ba Ba Ba Yb", "tags": "00111101010010011110101010000111100000111001111110000100010111100000100121211221211121122222111212121221122221222221121211111112212111122221121211111111111111111", "positions_angstrom": [[3.792, 8.636, 7.457], [7.759, 6.128, 5.724], [9.612, 0.353, 10.436], [5.917, 9.577, 12.029], [0.121, 8.654, 8.762], [1.852, 9.731, 10.872], [2.529, 9.743, 5.528], [2.391, 9.308, 12.284], [0.84, 8.974, 7.331], [9.702, 7.291, 8.878], [9.82, 1.981, 7.859], [0.315, 0.647, 5.839], [1.286, 8.554, 9.885], [5.934, 2.507, 5.433], [5.158, 8.145, 8.198], [6.855, 0.31, 11.519], [9.289, 1.966, 10.284], [3.118, 1.297, 8.872], [4.993, 5.216, 14.59], [5.305, 6.587, 7.816], [7.61, 2.259, 18.945], [7.894, 6.068, 7.335], [3.218, 3.903, 10.52], [7.062, 10.428, 5.387], [7.142, 2.997, 9.18], [6.581, 5.103, 5.275], [7.075, 1.338, 7.585], [5.059, 8.904, 5.15], [7.426, 7.683, 5.315], [5.283, 8.396, 9.764], [4.552, 7.112, 11.966], [6.197, 0.849, 10.16], [8.811, 2.866, 9.004], [0.003, 4.905, 5.862], [1.467, 10.311, 6.612], [2.9, 5.617, 5.657], [6.392, 8.9, 7.455], [5.436, 4.038, 5.741], [0.614, 2.279, 13.401], [4.246, 3.188, 11.532], [8.355, 10.206, 11.247], [0.161, 3.307, 5.709], [8.515, 2.015, 5.536], [4.141, 4.983, 9.628], [2.953, 0.199, 10.081], [0.542, 0.218, 11.147], [2.003, 4.634, 11.224], [7.615, 0.997, 14.211], [6.119, 1.708, 8.807], [7.073, 1.446, 5.967], [10.377, 5.223, 7.461], [4.625, 1.343, 8.165], [3.629, 8.592, 5.821], [9.045, 4.526, 9.329], [6.535, 8.962, 5.816], [9.963, 1.967, 6.239], [4.356, 5.309, 8.08], [9.018, 1.846, 18.256], [9.2, 5.596, 5.141], [10.265, 2.725, 14.695], [2.724, 2.76, 9.414], [5.638, 8.058, 11.328], [9.681, 9.948, 9.082], [1.372, 5.433, 5.189], [4.016, 4.548, 5.07], [2.956, 5.472, 7.282], [5.168, 4.098, 7.356], [2.117, 0.875, 7.686], [7.02, 1.428, 12.673], [3.246, 7.139, 5.249], [9.157, 5.873, 8.314], [5.642, 9.557, 17.707], [4.086, 7.367, 23.493], [0.765, 1.049, 18.917], [0.589, 10.181, 23.448], [2.362, -0.027, 19.447], [4.103, 9.161, 19.872], [0.588, 3.561, 21.958], [4.089, 8.813, 21.971], [0.485, 3.768, 19.844], [5.84, 4.976, 21.476], [2.443, 5.09, 19.357], [7.638, 6.263, 19.56], [5.623, 4.725, 17.415], [4.088, 3.56, 21.96], [7.587, 1.05, 20.046], [2.172, 3.784, 17.816], [5.84, 10.226, 21.486], [0.587, 4.927, 23.433], [7.586, 10.18, 23.448], [7.59, 4.928, 23.433], [2.338, 4.975, 21.477], [7.604, 3.713, 19.69], [6.181, 8.002, 14.444], [0.77, 7.763, 18.172], [7.586, 2.123, 23.489], [0.705, 6.315, 19.666], [7.586, 7.368, 23.492], [5.836, 7.076, 18.135], [5.837, 6.223, 23.063], [7.733, 7.835, 18.22], [4.086, 2.121, 23.491], [0.588, 8.815, 21.973], [0.412, 2.87, 17.956], [5.709, 0.161, 19.37], [2.339, 2.446, 21.676], [9.338, 7.7, 21.682], [7.588, 8.814, 21.972], [9.337, 10.227, 21.492], [5.732, 5.319, 19.356], [5.837, 7.7, 21.68], [2.337, 10.227, 21.489], [9.337, 6.222, 23.063], [9.336, 0.979, 23.072], [2.338, 6.222, 23.063], [8.356, 10.032, 14.052], [9.463, 5.304, 19.392], [0.588, 2.123, 23.488], [9.383, 0.003, 19.366], [5.837, 0.976, 23.07], [9.29, 9.374, 17.759], [7.789, 8.191, 13.404], [3.36, 10.35, 15.004], [2.317, 9.231, 17.869], [0.461, 2.127, 16.045], [4.265, 7.646, 16.187], [3.917, 1.078, 19.043], [9.337, 2.448, 21.678], [4.092, 10.179, 23.445], [7.643, 6.83, 16.296], [4.089, 4.926, 23.434], [4.066, 6.42, 19.688], [0.594, 7.56, 16.103], [0.536, 9.128, 19.837], [3.987, 7.889, 18.246], [9.339, 4.975, 21.476], [5.836, 2.447, 21.677], [7.586, 3.562, 21.959], [2.338, 7.701, 21.681], [4.161, 3.929, 19.826], [5.741, 6.254, 16.063], [2.338, 0.978, 23.071], [7.602, 9.103, 19.792], [0.588, 7.367, 23.492], [6.279, 1.838, 18.164], [6.303, 0.922, 15.115], [8.718, 2.111, 14.602], [2.982, 7.274, 13.924], [10.131, 4.339, 14.673], [2.421, 6.608, 17.918], [9.083, 6.862, 13.825], [9.474, 6.859, 18.035], [0.674, 10.031, 15.52], [9.589, 6.034, 15.891], [10.302, 4.549, 12.089], [7.118, 7.397, 11.616], [9.686, 4.409, 17.574], [4.31, 2.671, 16.865], [3.024, 1.342, 13.018], [5.922, 4.863, 12.364], [5.199, 9.635, 15.594]]}, "run_times": ["melt and quench of 2 cells with the learned potential PET-MAD, 64 runs (161 atoms): 2,278 to 5,481 s each on 4 vCPUs (AMD EPYC, Intel Xeon).", "r²SCAN relaxation in VASP, 127 runs (161 atoms): 1,347 to 9,140 s each on 16 vCPUs (AMD EPYC, Intel Xeon).", "HSE06 single point in VASP, 4 runs (161 atoms): 1,898 to 2,344 s each on 16 vCPUs (AMD EPYC)."]}